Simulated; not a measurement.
{"formula": "KMn(SO4)2", "space_group": "P-1", "property": "magnetic ordering temperature, exchange couplings and magnons", "method": {"name": "r²SCAN+U (U = 1.7 eV on Mn) fit to collinear orders' energies, with a classical Monte Carlo", "program": "The DFT code and UppASD 6.0.2", "known_error": "On oxides and fluorides with a U it was mostly too low, and came within a quarter of the measured ordering temperature for 7 of 9 in our first test but only 1 of 11 in a second, where it gave 0.1 to 2 times the measured one, and it was far too high for a ferromagnetic iodide."}, "notes": ["These values belong to the calculated collinear order, which may well not be the real one, and another order would have others.", "The couplings are from the energies of collinear orders, with the relaxed crystal held. 14 runs were made, in cells of up to 24 atoms. The k-meshes have 32 to 45 points.", "They are fitted to E = −Σ J e·e over pairs of unit vectors, so a positive J favours parallel spins. There are 7 couplings, out to 9.3 Å, which take in those of longer bonds. The fit has no separate term for 3 bonds within that reach, the shortest at 7.98 Å, so their couplings are either missing or taken in by others. They have as many terms as there are energies, so nothing tests the fit.", "The Curie–Weiss temperature is much rougher than an ordering temperature, and can have the wrong sign where couplings compete.", "A coupling's neighbours are the number of such pairs that an atom of its first site has, on average.", "With the same couplings, quantum spins S would have mean-field and Curie–Weiss temperatures (S + 1)/S times as large as these classical ones.", "With a U the couplings and magnons may still be too strong. Classical spins order too low, which can hide that in the temperature.", "The remaining notes are on the crystal's structure and ground state.", "In our tests on oxides, the gap in r²SCAN with a U missed measured ones by 0.5 eV on average, and was about as often too wide as too narrow.", "r²SCAN+U can choose the wrong magnetic order, or give one to a crystal that really has none."], "caution": "Some of these results are doubtful; see the notes after them.", "structure": {"cell": {"a": 4.678, "b": 4.873, "c": 7.896, "alpha": 82.94, "beta": 85.67, "gamma": 66.69}, "sites": [["K", "1a", 0, 0, 0], ["Mn", "1b", 0, 0, 0.5], ["S", "2i", 0.3803, 0.3698, 0.2969], ["O", "2i", 0.2372, 0.2434, 0.4448], ["O", "2i", 0.2701, 0.7895, 0.6884], ["O", "2i", 0.293, 0.6895, 0.3155], ["O", "2i", 0.3008, 0.3228, 0.1324]], "relaxed_in": "r²SCAN+U (U = 1.7 eV on Mn)", "starting_structure": "a calculated one from the Open Quantum Materials Database"}, "values": {"curie_temperature_K": 5.1, "mean_field_temperature_K": 11, "curie_weiss_temperature_K": 11, "model_keeps_the_order": true, "magnon_bandwidth_meV": 2.2, "mean_spins_with_what_they_induce_μB": {"Mn": 4.0}, "chief_couplings": [{"pair": "Mn–Mn", "distance_Å": 4.68, "neighbours": 2, "J_meV": 0.59}, {"pair": "Mn–Mn", "distance_Å": 4.87, "neighbours": 2, "J_meV": 0.48}, {"pair": "Mn–Mn", "distance_Å": 5.25, "neighbours": 2, "J_meV": 0.32}, {"pair": "Mn–Mn", "distance_Å": 7.9, "neighbours": 2, "J_meV": 0.0}, {"pair": "Mn–Mn", "distance_Å": 8.75, "neighbours": 2, "J_meV": 0.0}, {"pair": "Mn–Mn", "distance_Å": 8.87, "neighbours": 2, "J_meV": 0.0}, {"pair": "Mn–Mn", "distance_Å": 9.28, "neighbours": 2, "J_meV": 0.0}]}, "ground_state": {"method": "r²SCAN+U", "program": "dft", "energy_above_hull_meV_per_atom": 0, "magnetic_order": "ferromagnetic", "kind_of_order_is_decided_in_this_method": false}, "notes_on_the_results": {"notes": ["All of one atom's couplings add up to: Mn +2.77 meV.", "This order isn't quite stable in the model, but cooling it in UppASD finds nothing that is lower by a thousandth of its energy.", "In one direction its order has next to no stiffness, since its layers or chains are hardly coupled or since couplings cancel, and a lone layer or chain of such spins never quite orders. So the Monte Carlo's figure is only an estimate: the temperature at which the order spreads across the finite sample that was simulated, or across one of its layers. Whether and where the real crystal orders would depend on its anisotropy and on quantum fluctuations, which are left out.", "The magnons are from linear spin-wave theory without anisotropy, and some spins twist almost freely, at least in one direction, so no stiffness is given for the long waves.", "The remaining notes are on the crystal's structure and ground state.", "The magnetic order is undecided, since the lowest states are too close to rank with confidence."]}, "run_times": {"this_property": ["r²SCAN+U single point, 14 runs (24 atoms, spin-polarised): from 8 s (32 k-points) to 34 s (36 k-points) on 16 vCPUs (Intel Xeon), summing to 3.6 min.", "UppASD, classical Heisenberg Monte Carlo temperature scan with the model's ground state and spin waves (1 spin and 7 couplings per cell, supercells of some thousands of spins): 31 s on 16 vCPUs (AMD EPYC).", "Together these used 66 vCPU-minutes."]}}